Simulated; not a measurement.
{"formula": "Sc6As2PS3", "space_group": "C2/m", "property": "Bader charges", "method": {"name": "r²SCAN, with Bader's analysis of the density", "program": "our DFT code", "known_error": "In our tests on over 100 crystals, our DFT code's and VASP's mean charges of an element differed by 0.01 e in the median, and by about 0.3 e at most, in perchlorates, where our DFT code's match a calculation with all the electrons."}, "notes": ["A Bader charge is not an oxidation state: in a salt it's usually smaller, and in an alloy it also counts how the atoms share the space.", "Our own script averages the atoms' charges, and gives any maximum of the density on a bond between two like atoms of a non-metal or metalloid to those atoms.", "Electrons between the atoms, as in an electride, count as an atom's unless the density has a maximum there."], "structure": {"cell": {"a": 16.404, "b": 3.762, "c": 7.535, "beta": 103.2}, "sites": [["Sc", "4i", 0.1631, 0, 0.0795], ["Sc", "4i", 0.1657, 0, 0.5843], ["Sc", "4i", 0.4993, 0, 0.2404], ["As", "4i", 0.3333, 0, 0.6667], ["P", "2a", 0, 0, 0], ["S", "2c", 0, 0, 0.5], ["S", "4i", 0.3327, 0, 0.1665]], "relaxed_in": "r²SCAN", "starting_structure": "a calculated one from the Alexandria database"}, "values": {"mean_charges_e": {"Sc": 1.67, "As": -1.76, "P": -1.9, "S": -1.54}, "mean_basin_volumes_Å3": {"Sc": 10.8, "As": 28.5, "P": 27.1, "S": 25.8}}, "ground_state": {"method": "r²SCAN", "program": "our DFT code", "energy_above_hull_meV_per_atom": 9, "magnetic_order": "none"}, "run_times": {"this_property": ["Our DFT code, r²SCAN single point with Bader charges (12 atoms, 450 k-points): 16 s on 16 vCPUs (AMD EPYC)."]}}